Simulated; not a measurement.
{"formula": "GdCu3Fe4O12", "space_group": "Im-3", "property": "band gap and magnetic moments under pressure", "method": {"name": "r²SCAN+U (U = 2.5 eV on Fe), from cells of slightly less and more volume with the shape and atoms relaxed, at 0 K", "program": "dft", "known_error": "In our tests of r²SCAN on nine mostly stiff crystals without moments, the gap's dE/d ln V was on average 1.0 eV from the measured one and its dE/dP 7 meV per GPa, though a soft crystal's error per GPa can be many times that, and those tests say nothing of a magnet's slopes."}, "notes": ["The remaining notes are on the crystal's structure and ground state.", "The measured crystal that matches it was made under high pressure, and may be only metastable at normal pressure.", "r²SCAN binds monovalent Cu in oxides too weakly against divalent Cu and the metal, by about 0.1 eV for each Cu atom in our test against measurement. So it makes Cu₂O unstable against CuO and Cu, though the real one is stable.", "In our tests on oxides, the gap in r²SCAN with a U missed measured ones by 0.5 eV on average, and was about as often too wide as too narrow.", "r²SCAN+U can choose the wrong magnetic order, or give one to a crystal that really has none."], "values": {"gap_slope_with_pressure_meV_per_GPa": -6.6, "gap_slope_with_log_volume_eV": 1.4, "least_direct_gap_slope_with_log_volume_eV": 1.59, "log_moment_slope_with_log_volume": 0.1, "hydrostatic_bulk_modulus_GPa": 211}, "structure": {"cell": {"a": 7.379}, "sites": [["Gd", "2a", 0, 0, 0], ["Cu", "6b", 0, 0.5, 0.5], ["Fe", "8c", 0.25, 0.25, 0.25], ["O", "24g", 0, 0.1654, 0.3096]], "relaxed_in": "r²SCAN+U (U = 2.5 eV on Fe)", "starting_structure": "a measured one from the Crystallography Open Database"}, "ground_state": {"method": "r²SCAN+U", "program": "dft", "energy_above_hull_meV_per_atom": 13, "band_gap_eV": 1.0, "magnetic_order": "antiferromagnetic"}, "notes_on_the_results": {"notes": ["With 2% less and more volume (steps of 0.02 in ln V), and the shape and atoms relaxed, in the same magnetic order, the pressure changes by +4.39 and −4.03 GPa, which is a bulk modulus of 211 GPa.", "The r²SCAN+U gap changes by −31 meV when squeezed and by +25 meV when stretched, so dE/d ln V is 1.40 eV and dE/dP is −6.6 meV per GPa.", "The least direct gap changes by −34 meV when squeezed and by +30 meV when stretched, so its dE/d ln V is 1.59 eV and its dE/dP is −7.5 meV per GPa.", "The integral of the spin density's size, which is 1.23 μB per atom, changes by −0.21% when squeezed and by +0.19% when stretched, so d ln m/d ln V is 0.10."]}, "run_times": {"this_property": ["r²SCAN+U relaxation in a fixed cell, 3 runs (40 atoms, 5×5×5 k-mesh, spin-polarised): from 43 s (3 steps) to 68 s (1 step) on 16 vCPUs (AMD EPYC), summing to 2.7 min.", "r²SCAN+U single point with band energies, 3 runs (40 atoms, 5×5×5 k-mesh, bands at 21 k-points, spin-polarised): 34 to 54 s each on 16 vCPUs (AMD EPYC), summing to 2.2 min.", "Together these used 78 vCPU-minutes."]}}